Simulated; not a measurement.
{"material": "amorphous SiO₂/largely crystalline HfO₂ with an oxide layer of 50% Na and 50% Ti", "family": "dipole layers between amorphous silica and largely crystalline hafnia", "design": {"dopant": "Ti", "codopant": "Na", "share": 50}, "added_cations_1e14_per_cm2": {"Na": 3.63, "Ti": 3.63}, "method": "Learned potentials made this structure. NEP89 quenched the two films, and PET-MAD relaxed them, and then, with every mass set to 25 u, melted the middle of the stack at 5000 K, held it at 3200 K for 4.5 ps, cooled it to 1400 K in 9 ps and then to 100 K, and relaxed it. r²SCAN at 500 eV (PAW, Γ point, dipole correction) then relaxed it for up to 12 steps, towards 0.12 eV/Å. Atoms tagged 0 stayed where the potentials put them, and those tagged 2 moved as one body. The undoped stacks' and crystalline oxides' values were calculated beforehand in the DFT code, with the same PAW files. A threshold shift is the vacuum step of a blank, which is the same stack with a layer of HfO₂, less this stack's.", "check_against_measurements": "This method missed its check: for six elements, differences between mean shifts were 0.32 V off, where 0.25 was allowed and predicting no change gives 0.44. That supports a large change's direction, and not its size. The other quantities are unchecked. No measured shift was compared for Na. Measured with Ti alone, in other stacks: about +0.25 V for 1 nm of its oxide (Maeng et al., Applied Physics Letters 96, 082905, 2010).", "limits": "There is no silicon channel, gate metal or fixed charge, and the layer was put at the interface by hand. The potentials have no explicit long-range electrostatics. PET-MAD's energies favour large dipoles more than r²SCAN's do, so it probably exaggerates differences between layers. The slab's free faces can set its gap. The melt's height is fixed by an assumed volume for each oxide, which the added thickness mostly repeats.", "note": "This is one small glass. Its step scatters from glass to glass by 0.6 to 1.2 V, depending on the layer, so only the mean of many is a prediction. A state's shares are as the DFT code divides it among the atoms, and another division would give other shares.", "zero_of_the_shifts": "The blank only adds HfO₂ to HfO₂, which should shift nothing, yet its vacuum step lies 0.26 ± 0.05 V from that of the stack with no layer, for an unknown cause. So the zero of these shifts is unsure by about that much, and those from the blank were mostly more negative than the measured ones.", "threshold_shift_of_all_cells_V": {"mean": -0.97, "standard_error": 0.075, "cells": 127, "mean_from_the_stack_with_no_layer": -0.704}, "r2SCAN": {"vacuum_step_hafnia_less_silica_eV": 0.545, "slab_gap_eV": 3.191, "highest_filled_state_shares": {"O": 0.95, "Si": 0.0, "Hf": 0.04, "Ti": 0.0, "Na": 0.0}, "lowest_empty_state_shares": {"O": 0.22, "Si": 0.02, "Hf": 0.01, "Ti": 0.75, "Na": 0.0}, "threshold_shift_V": -2.138, "largest_force_left_eV_per_angstrom": 0.088, "dopants": {"Na": {"effective_coordination_number": 4.71, "oxygen_bond_angstrom": 2.442, "share_of_its_oxygens_on_Si": 0.5, "share_of_its_oxygens_on_Hf": 0.5}, "Ti": {"effective_coordination_number": 4.42, "oxygen_bond_angstrom": 1.869, "share_of_its_oxygens_on_Si": 0.31, "share_of_its_oxygens_on_Hf": 0.56}}, "Si_O_Si_bridges": 43, "oxygens_on_one_Si": 10, "O_O_bonds": 0}, "structure_from_the_learned_potentials": {"cell_angstrom": [10.5, 10.5, 29.0], "elements": "O O O Si O O Si O O Si Si Si O O Si Si O Si O Si O Si Si Si O O Si O Si O O O Si Si O O Si O O Si O O Si O O O O O O O O O O Si O Si Si O O Si O O O O O O O O Si O O O O O O O Hf Hf Hf Hf Hf Hf O Hf O Hf O O O O Hf O Hf O O O Hf O O Hf O O O O O O Hf Hf O O O O Hf Hf O O O O O O O O O O Hf O O O O O Hf Hf Hf Hf O Hf O Hf O O O O O Hf O O O O O O Ti O O Na Ti Na Na O Ti Ti Na O", "tags": "100100001000001110111101111100100010100001000010111100110001100001110101211222212111111212221122221122111111212121212111212221212211222212121221111111111111111111", "positions_angstrom": [[0.912, 9.983, 13.774], [1.394, 6.51, 7.737], [8.62, 4.161, 5.48], [0.429, 6.658, 11.414], [8.257, 10.079, 9.019], [5.277, 7.773, 5.951], [3.845, 8.242, 6.519], [9.301, 0.424, 6.918], [4.995, 8.236, 10.496], [4.896, 7.31, 9.23], [1.675, 0.043, 9.105], [8.517, 4.153, 8.608], [9.757, 8.275, 7.651], [2.667, 0.768, 8.068], [8.308, 10.168, 10.682], [6.953, 2.457, 11.445], [5.675, 2.678, 12.382], [6.628, 7.547, 6.805], [4.188, 5.945, 9.829], [3.611, 0.783, 11.236], [4.078, 1.895, 10.143], [0.41, 2.277, 16.314], [4.367, 3.67, 6.522], [5.738, 9.022, 11.701], [9.729, 9.993, 11.474], [9.945, 5.407, 11.844], [8.388, 5.04, 11.581], [0.139, 7.796, 12.514], [2.022, 5.938, 6.354], [6.277, 7.185, 8.372], [7.274, 9.061, 11.196], [3.202, 4.806, 6.388], [3.911, 0.792, 7.058], [8.727, 9.536, 7.569], [6.449, 2.817, 9.894], [3.847, 7.892, 8.123], [10.202, 9.316, 12.951], [3.892, 2.138, 6.1], [4.679, 3.568, 8.112], [0.535, 7.675, 8.457], [0.061, 2.708, 6.648], [8.163, 3.444, 11.949], [7.195, 4.681, 6.15], [7.486, 8.92, 6.737], [1.434, 8.998, 8.701], [0.747, 5.16, 5.638], [8.939, 9.374, 13.986], [3.81, 9.864, 6.277], [0.036, 7.127, 9.906], [7.681, 1.05, 11.267], [4.499, 6.236, 12.41], [3.204, 1.643, 12.53], [7.202, 4.192, 7.688], [10.064, 4.243, 6.299], [7.214, 5.894, 12.204], [3.506, 5.643, 11.354], [5.148, 2.332, 9.04], [7.341, 6.294, 6.089], [0.371, 0.977, 8.904], [4.086, 3.004, 12.744], [2.335, 0.024, 10.587], [2.702, 7.331, 5.765], [9.688, 4.899, 7.75], [8.979, 2.593, 8.724], [5.714, 4.137, 5.672], [1.981, 6.196, 11.394], [3.493, 4.048, 11.629], [8.237, 5.001, 9.932], [9.943, 1.676, 7.772], [3.961, 3.413, 14.268], [5.21, 1.019, 8.053], [4.898, 10.406, 11.67], [9.976, 0.915, 23.52], [9.942, 3.404, 15.672], [2.558, 2.248, 19.432], [1.227, 3.308, 21.504], [2.979, 4.725, 21.986], [1.227, 2.063, 23.092], [8.232, 7.307, 23.096], [1.244, 4.107, 19.134], [6.479, 4.726, 21.985], [8.371, 8.941, 19.112], [7.974, 2.205, 17.852], [8.19, 5.676, 19.192], [5.34, 7.725, 16.82], [7.901, 3.318, 16.301], [6.636, 4.445, 19.882], [8.238, 8.557, 21.513], [1.162, 5.76, 18.083], [1.228, 5.836, 21.705], [9.979, 9.972, 21.998], [1.23, 8.557, 21.512], [1.034, 0.826, 19.354], [5.105, 5.679, 18.144], [9.982, 8.604, 23.475], [2.978, 8.606, 23.468], [8.228, 2.06, 23.09], [2.976, 3.358, 23.461], [8.374, 9.322, 17.198], [7.783, 1.849, 19.762], [9.977, 3.356, 23.466], [4.727, 0.587, 21.702], [10.363, 9.516, 19.532], [7.976, 5.223, 17.304], [6.967, 7.397, 19.341], [5.967, 3.878, 16.147], [4.921, 7.642, 18.822], [4.685, 3.95, 19.19], [4.73, 5.84, 21.697], [1.951, 0.181, 17.659], [6.476, 3.357, 23.456], [3.011, 4.783, 19.923], [2.976, 9.974, 21.995], [1.515, 9.989, 15.788], [2.983, 6.163, 23.514], [7.107, 10.415, 19.773], [8.23, 0.584, 21.706], [9.873, 4.624, 19.858], [9.507, 7.193, 18.894], [5.478, 2.072, 19.167], [2.978, 0.917, 23.517], [3.343, 9.252, 15.481], [1.226, 0.585, 21.707], [4.725, 3.314, 21.502], [6.478, 9.975, 21.994], [4.945, 9.634, 18.263], [6.48, 6.164, 23.513], [6.328, 9.994, 15.359], [8.234, 3.308, 21.504], [8.23, 5.837, 21.702], [8.249, 10.449, 15.524], [3.936, 0.85, 18.703], [4.726, 2.063, 23.086], [4.731, 7.31, 23.092], [9.979, 6.162, 23.518], [9.98, 4.723, 21.99], [9.711, 1.517, 19.886], [1.23, 7.308, 23.097], [7.161, 6.323, 14.989], [6.481, 8.606, 23.466], [2.809, 10.235, 19.962], [4.729, 8.562, 21.51], [6.476, 0.917, 23.515], [1.016, 7.724, 18.58], [0.858, 8.301, 16.661], [1.902, 2.069, 15.63], [7.887, 1.822, 14.961], [4.353, 1.072, 16.613], [4.723, 6.038, 14.952], [0.57, 2.594, 17.903], [3.723, 2.659, 15.961], [10.248, 0.774, 16.049], [2.965, 7.624, 18.852], [9.048, 7.124, 16.187], [4.941, 9.534, 16.322], [2.909, 6.869, 16.127], [6.069, 4.966, 9.56], [3.531, 3.613, 17.429], [5.933, 6.584, 13.573], [5.902, 5.755, 16.28], [9.66, 2.452, 13.522], [5.786, 8.356, 13.153]]}, "structure_after_r2SCAN": {"cell_angstrom": [10.5, 10.5, 29.0], "elements": "O O O Si O O Si O O Si Si Si O O Si Si O Si O Si O Si Si Si O O Si O Si O O O Si Si O O Si O O Si O O Si O O O O O O O O O O Si O Si Si O O Si O O O O O O O O Si O O O O O O O Hf Hf Hf Hf Hf Hf O Hf O Hf O O O O Hf O Hf O O O Hf O O Hf O O O O O O Hf Hf O O O O Hf Hf O O O O O O O O O O Hf O O O O O Hf Hf Hf Hf O Hf O Hf O O O O O Hf O O O O O O Ti O O Na Ti Na Na O Ti Ti Na O", "tags": "100100001000001110111101111100100010100001000010111100110001100001110101211222212111111212221122221122111111212121212111212221212211222212121221111111111111111111", "positions_angstrom": [[1.117, 10.166, 13.5], [1.394, 6.51, 7.737], [8.62, 4.161, 5.48], [0.397, 6.661, 11.394], [8.257, 10.079, 9.019], [5.277, 7.773, 5.951], [3.845, 8.242, 6.519], [9.301, 0.424, 6.918], [5.053, 8.258, 10.465], [4.896, 7.31, 9.23], [1.675, 0.043, 9.105], [8.517, 4.153, 8.608], [9.757, 8.275, 7.651], [2.667, 0.768, 8.068], [8.367, 10.147, 10.666], [7.054, 2.428, 11.406], [5.774, 2.572, 12.335], [6.628, 7.547, 6.805], [4.137, 5.984, 9.785], [3.606, 0.813, 11.237], [4.058, 1.893, 10.109], [0.608, 2.623, 15.989], [4.367, 3.67, 6.522], [5.748, 9.056, 11.688], [9.835, 9.93, 11.324], [9.763, 5.598, 11.928], [8.28, 5.095, 11.538], [0.372, 7.858, 12.461], [2.022, 5.938, 6.354], [6.277, 7.185, 8.372], [7.299, 9.101, 11.229], [3.202, 4.806, 6.388], [3.911, 0.792, 7.058], [8.727, 9.536, 7.569], [6.481, 2.77, 9.868], [3.847, 7.892, 8.123], [10.394, 9.396, 12.819], [3.892, 2.138, 6.1], [4.679, 3.568, 8.112], [0.535, 7.675, 8.457], [0.061, 2.708, 6.648], [8.207, 3.488, 11.875], [7.195, 4.681, 6.15], [7.486, 8.92, 6.737], [1.434, 8.998, 8.701], [0.747, 5.16, 5.638], [9.158, 9.486, 13.878], [3.81, 9.864, 6.277], [0.006, 7.131, 9.888], [7.844, 1.065, 11.245], [4.206, 6.43, 12.389], [3.258, 1.745, 12.506], [7.202, 4.192, 7.688], [10.064, 4.243, 6.299], [6.925, 5.806, 11.954], [3.434, 5.653, 11.28], [5.148, 2.332, 9.04], [7.341, 6.294, 6.089], [0.371, 0.977, 8.904], [4.23, 3.06, 12.616], [2.323, 0.055, 10.592], [2.702, 7.331, 5.765], [9.688, 4.899, 7.75], [8.979, 2.593, 8.724], [5.714, 4.137, 5.672], [1.833, 5.919, 11.27], [3.763, 4.075, 11.424], [8.247, 5.042, 9.89], [9.943, 1.676, 7.772], [4.185, 3.732, 14.035], [5.21, 1.019, 8.053], [4.894, 10.428, 11.628], [10.196, 1.226, 23.127], [10.115, 3.747, 15.37], [2.828, 2.544, 19.106], [1.446, 3.619, 21.111], [3.199, 5.036, 21.593], [1.446, 2.374, 22.699], [8.452, 7.618, 22.702], [1.497, 4.477, 18.745], [6.698, 5.037, 21.592], [8.562, 9.243, 18.808], [8.2, 2.409, 17.411], [8.429, 5.992, 18.858], [5.701, 8.005, 16.545], [8.064, 3.606, 15.94], [6.883, 4.693, 19.488], [8.458, 8.868, 21.12], [1.363, 6.157, 17.788], [1.448, 6.147, 21.312], [10.199, 10.282, 21.605], [1.45, 8.868, 21.119], [1.234, 1.215, 19.031], [5.282, 6.012, 17.924], [10.202, 8.915, 23.082], [3.198, 8.916, 23.075], [8.448, 2.371, 22.697], [3.196, 3.669, 23.068], [8.572, 9.642, 16.894], [7.966, 2.18, 19.366], [10.197, 3.667, 23.073], [4.947, 0.898, 21.309], [10.535, 9.885, 19.247], [8.128, 5.54, 16.968], [7.187, 7.687, 19.039], [6.066, 4.087, 16.089], [5.145, 7.979, 18.573], [4.896, 4.209, 18.859], [4.95, 6.151, 21.304], [2.113, 0.544, 17.325], [6.695, 3.668, 23.063], [3.237, 5.103, 19.566], [3.196, 10.285, 21.602], [1.729, 10.228, 15.531], [3.203, 6.474, 23.121], [7.293, 10.728, 19.404], [8.45, 0.894, 21.313], [10.099, 4.944, 19.475], [9.732, 7.523, 18.596], [5.694, 2.35, 18.783], [3.197, 1.228, 23.124], [3.559, 9.52, 15.236], [1.445, 0.896, 21.314], [4.945, 3.624, 21.109], [6.697, 10.285, 21.601], [5.157, 9.92, 17.92], [6.699, 6.474, 23.12], [6.532, 10.374, 15.046], [8.453, 3.619, 21.111], [8.45, 6.147, 21.309], [8.454, 10.781, 15.264], [4.141, 1.119, 18.359], [4.946, 2.374, 22.693], [4.951, 7.62, 22.699], [10.198, 6.472, 23.125], [10.199, 5.034, 21.597], [9.888, 1.877, 19.486], [1.449, 7.619, 22.704], [7.213, 6.284, 14.626], [6.7, 8.916, 23.073], [2.977, 10.486, 19.57], [4.949, 8.873, 21.117], [6.695, 1.228, 23.122], [1.233, 8.131, 18.398], [1.047, 8.632, 16.456], [2.083, 2.51, 15.285], [8.085, 2.145, 14.585], [4.484, 1.43, 16.318], [4.75, 6.22, 14.929], [0.789, 2.934, 17.572], [3.873, 3.029, 15.74], [10.475, 1.115, 15.671], [3.2, 7.909, 18.516], [9.174, 7.475, 15.772], [5.191, 9.736, 16.003], [2.963, 6.841, 16.192], [6.004, 4.938, 9.886], [3.572, 4.054, 17.152], [5.784, 6.603, 13.464], [6.089, 5.962, 16.15], [9.958, 2.656, 13.293], [5.755, 8.402, 13.14]]}, "run_times": ["melt and quench of 2 cells with the learned potential PET-MAD, 64 runs (162 atoms): 1,758 to 5,861 s each on 4 vCPUs (AMD EPYC, Intel Xeon).", "r²SCAN relaxation, 127 runs (162 atoms): 90 to 885 s each on 16 vCPUs (AMD EPYC, Intel Xeon).", "HSE06 single point, 4 runs (162 atoms): 445 to 780 s each on 16 vCPUs (AMD EPYC, Intel Xeon)."]}